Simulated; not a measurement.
{"formula": "V2AuAl", "space_group": "P4/mmm", "property": "relaxed structure and formation energy", "method": {"name": "r²SCAN", "program": "our DFT code", "known_error": "On magnetic metals in our tests, it missed measured formation enthalpies by 0.08 eV per atom and volumes by 2% on average. Its competing phases and elements may have used any of our builds. Put on one zero, their energies agreed within 0.13 meV per atom in nine of ten, but about one magnetic run in fifty ended in another state."}, "notes": ["A learned potential took the relaxation's first steps, and DFT finished it. No distortion of lower symmetry was looked for, except any that an order of spins or orbitals brings, so the crystal may be unstable against one.", "The values with spin–orbit coupling rest on a further run, with no atom moved and the spins started along c. All the others leave it out. In our tests on six compounds, our DFT code and VASP differed by 0.01 eV per atom on average in the coupling's effect on the formation energy.", "The hull is built from a list of measured and predicted phases of these elements, in the same method. Most of those were relaxed by a learned potential and then loosely by DFT, which in a few left the potential's cell as it was.", "In our tests the cohesive energies of 22 transition metals missed by 0.4 eV per atom on average, and a compound carries its elements' errors in proportion.", "The states at the Fermi level are averaged over about 0.1 eV.", "The formation energy is relative to bcc V, fcc Au and fcc Al.", "r²SCAN can give a metal moments that are too large, or that the real one lacks, and can choose the wrong order.", "r²SCAN's large moments on V made several metals' volumes over 5% too large in our tests."], "values": {"formation_energy_eV_per_atom": -0.368, "energy_above_hull_meV_per_atom": 0, "cohesive_energy_eV_per_atom": 4.46, "band_gap_eV": 0.0, "states_at_fermi_level_per_eV_per_atom": 0.37, "unenhanced_sommerfeld_coefficient_mJ_per_K2_per_mol_of_atoms": 0.88, "density_g_per_cm3": 9.04, "volume_Å3_per_atom": 14.95, "magnetic_order": "antiferromagnetic", "kind_of_order_is_decided_in_this_method": true, "net_moment_μB_per_formula_unit": 0.0, "formation_energy_with_spin_orbit_eV_per_atom": -0.394, "band_gap_with_spin_orbit_eV": 0.0, "states_at_fermi_level_with_spin_orbit_per_eV_per_atom": 0.38, "dimensions_of_bonding": 3, "is_polar": false, "nearest_neighbours_Å": {"Au–Al": 2.64, "V–V": 2.64}, "neighbours": {"V": "4 V at 2.64 Å, 4 Au at 2.85 Å and 4 Al at 2.85 Å [cuboctahedron]", "Au": "4 Al at 2.64 Å and 8 V at 2.85 Å [cuboctahedron]", "Al": "4 Au at 2.64 Å and 8 V at 2.85 Å [cuboctahedron]"}, "shortest_distances_of_other_pairs_Å": {"Au–Au": 3.73, "Al–Al": 3.73}, "lowest_mixture_of_other_formulas": [{"formula": "VAuAl", "space_group": "P6_3/mmc", "share_of_atoms": 0.6, "formation_energy_eV_per_atom": -0.397, "structure_is_from": "our own calculations"}, {"formula": "V3Al", "space_group": "Fm-3m", "share_of_atoms": 0.2, "formation_energy_eV_per_atom": -0.278, "structure_is_from": "our own calculations"}, {"formula": "V3Au", "space_group": "Pm-3n", "share_of_atoms": 0.2, "formation_energy_eV_per_atom": -0.121, "structure_is_from": "the Materials Project"}], "energy_above_that_mixture_meV_per_atom": -50}, "structure": {"cell": {"a": 3.731, "c": 4.297}, "sites": [["V", "2e", 0, 0.5, 0.5], ["Au", "1a", 0, 0, 0], ["Al", "1c", 0.5, 0.5, 0]], "relaxed_in": "r²SCAN", "before_relaxation": {"source": "a calculated one from the Alexandria database", "space_group": "P4/mmm", "cell": {"a": 3.703, "c": 4.3}, "sites": [["V", "2e", 0, 0.5, 0.5], ["Au", "1a", 0, 0, 0], ["Al", "1c", 0.5, 0.5, 0]]}}, "notes_on_the_results": {"notes": ["Another structure of this formula, one from Alexandria in space group I4/mmm, lies 1 meV per atom below the crystal, which counts as a tie, and has nearly the same volume."]}, "run_times": {"relaxation_and_ground_state": ["The learned potential PET-OMat, first guess at the structure, which DFT may not use (4 atoms): 9 s on 4 vCPUs (AMD EPYC).", "Our DFT code, r²SCAN single point, 10 runs: from 5 s (4 atoms, 512 k-points, light settings) to 27 s (8 atoms, 726 k-points, spin-polarised) on 4 vCPUs, summing to 2.1 min.", "Our DFT code, r²SCAN relaxation, 4 runs (4 atoms, 588 k-points, spin-polarised): from 13 s (5 steps) to 19 s (7 steps) on 4 vCPUs (AMD EPYC), summing to 64 s.", "Our DFT code, r²SCAN relaxation, 3 runs: from 7 s (4 atoms, 3,600 k-points, 4 steps) to 17 s (8 atoms, 7×7×7 k-mesh, spin-polarised, 8 steps) on 16 vCPUs (AMD EPYC), summing to 34 s.", "Our DFT code, r²SCAN single point with band energies (8 atoms, 726 k-points, bands at 178 k-points, spin-polarised): 11 s on 16 vCPUs (AMD EPYC).", "Our DFT code, r²SCAN single point with density of states (8 atoms, 144 k-points, 1,152-point k-mesh for the density of states, spin-polarised): 22 s on 4 vCPUs (AMD EPYC).", "Our DFT code, r²SCAN+SOC single point with density of states (8 atoms, 144 k-points, 1,152-point k-mesh for the density of states): 17 s on 16 vCPUs (AMD EPYC).", "Together these used 31 vCPU-minutes."]}}